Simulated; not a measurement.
{"formula": "LaAg2BiO2Se2", "space_group": "P4mm", "property": "refractive index and optical absorption", "method": {"name": "r²SCAN by independent particles, moved to HSE06's gap, without excitons, local fields, phonons or spin–orbit coupling", "program": "dft", "known_error": "In our tests on 54 crystals with direct gaps over 1.2 eV, it missed the refractive index measured below the gap by 3% on average, while Abbe numbers were about a quarter too high, and absorption near the edge was often only half the measured."}, "notes": ["If p, d or f levels of Bi form a band edge, spin–orbit coupling mixes them, which can shrink the spread between polarisations. r²SCAN misplaces the f levels of La, so the transitions from or to them are unreliable.", "The onsets share the error of HSE06's gap. In our tests on 56 compounds of Tl, Pb or Bi, HSE06 without spin–orbit coupling missed the measured gap by 0.5 eV on average, and was usually too wide.", "The remaining notes are on the crystal's structure and ground state.", "The ground state's two gaps alone don't show whether spin–orbit coupling has inverted the bands.", "r²SCAN puts Cu's and Ag's filled d levels too high, so such a compound's gap is typically 0.6 to 1.1 eV too narrow, and can close.", "With spin–orbit coupling a gap in r²SCAN is usually too narrow, unless the bands are inverted, so it needn't be nearer the real one than the gap without."], "caution": "Some of these results are doubtful; see the notes after them.", "values": {"refractive_index_at_long_wavelengths": 2.9, "electronic_permittivity": 8.41, "refractive_index_at_589_nm": 3.14, "refractive_index_at_589_nm_by_polarisation": {"across c": 3.1, "along c": 3.21}, "birefringence_at_long_wavelengths": 0.081, "birefringence_at_589_nm": 0.106, "abbe_number": null, "onset_of_direct_absorption_at_1_per_μm_eV": 1.3, "onset_above_band_gap_eV": 0.17, "onset_of_direct_absorption_at_10_per_μm_eV": 2.61, "direct_absorption_at_589_nm_per_μm": 3.9, "efficiency_of_an_ideal_solar_cell_0.5_μm_thick_by_direct_absorption_percent": 26.7}, "structure": {"cell": {"a": 4.066, "c": 9.49}, "sites": [["Ag", "2c", 0.5, 0, 0], ["La", "1a", 0, 0, 0.3693], ["Bi", "1b", 0.5, 0.5, 0.6255], ["O", "2c", 0.5, 0, 0.5044], ["Se", "1a", 0, 0, 0.8064], ["Se", "1b", 0.5, 0.5, 0.204]], "relaxed_in": "r²SCAN", "starting_structure": "a calculated one from the Open Quantum Materials Database"}, "ground_state": {"method": "r²SCAN", "program": "dft", "energy_above_hull_meV_per_atom": 11, "magnetic_order": "none"}, "notes_on_the_results": {"notes": ["Every transition is moved up by 0.42 eV, which makes the least direct gap 1.28 eV, as in HSE06. The band gap in HSE06 is 1.13 eV, and without phonons nothing is absorbed between the two.", "The transition across r²SCAN's least direct gap, at Z, is allowed: its Kane energy 2|p|²/m is 2.32 eV, as a mean over polarisations (3.5 across c and 0.00 along c). That is summed over the 2 transitions within about 0.03 eV of the lowest.", "Some polarisation reaches 1 per μm at 1.29 eV, and at 1.96 eV all of them do, a spread of 0.67 eV. By axis, it is first reached at 1.29 eV across c and 1.96 eV along c.", "Up to 8 eV, the mean ε₂, smoothed, has peaks of 1.4 at 1.7 eV, 8.1 at 3.5 eV, 9.8 at 5.0 eV and 7.6 at 7.0 eV.", "Light of 589 nm lies above the direct gap, so the index there is the real part of a complex one, which we haven't tested and which can change fast with the wavelength. The mean index rises by 0.3035 from 656 to 486 nm, for an Abbe number of 7.1, which doesn't count, since the crystal absorbs at or near those wavelengths.", "Sunlight (AM1.5G) offers 43.6 mA/cm² above the band gap of 1.13 eV, of which a film 500 nm thick on a mirror, with no reflection at its front, absorbs 35.0 by direct transitions. With only the radiative loss of a perfect absorber with that gap, a film's efficiency would be 26.7%.", "Spin–orbit coupling, which is left out, narrows the least direct gap by 0.29 eV, and may move the onsets by as much. The absorption at 589 nm could then be much stronger."]}, "run_times": {"this_property": ["HSE06 single point with band energies (8 atoms, 147 k-points, bands at 4 k-points): 34 s on 16 vCPUs (AMD EPYC).", "HSE06 single point (8 atoms, 147 k-points): 66 s on 16 vCPUs (AMD EPYC).", "r²SCAN single point with independent-particle optics, 2 runs (8 atoms, 196 k-points): 27 s (1 k-point for the optics, 24 empty bands) and 5.8 min (43 empty bands) on 4 vCPUs (AMD EPYC).", "Together these used 52 vCPU-minutes."]}}